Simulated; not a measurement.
{"formula": "Sn5O2(PO4)2", "space_group": "P-1", "property": "Seebeck coefficient against doping and temperature", "of": {"carriers": "holes"}, "method": {"name": "Boltzmann equation at a constant relaxation time, on r²SCAN's bands with spin–orbit coupling", "program": "The DFT code and BoltzTraP2 26.3.1", "known_error": "In our only tests with gaps over 1 eV in r²SCAN, on three oxides and TiCoSb, whose gaps reach 2.2 eV, it fell short of all 14 measured coefficients, typically by a third. Our checks add no k-points between the lines that a note describes, so a value can occasionally be off by several times what they show, above all where many bands cross near an edge, as in a supercell."}, "notes": ["Each mass is that of one parabolic band with as many holes and the same conductivity or Seebeck coefficient.", "The values without an axis are for grains of all orientations side by side. In so low a symmetry the axes are the conductivity's principal ones, which are found anew at each doping and temperature.", "While one sign of carrier conducts, the coefficient depends on how the relaxation time changes with energy, and not on its length. The second set of values has scattering in proportion to the density of states, which in doped crystals missed measurements by more, nearly always falling short, and sometimes had the wrong sign.", "Doping only moves the Fermi level in the static crystal's bands, which is crude at 10²¹ per cm³. Phonon drag and polarons are left out, and whether the crystal can be so doped or so heated isn't calculated.", "The remaining notes are on the crystal's structure and ground state.", "The gap in r²SCAN is typically 20 to 30% too narrow, by our tests."], "caution": "Some of these results are doubtful; see the notes after them.", "values": {"net_doping_per_cm3": [1e+18, 1e+19, 1e+20, 1e+21], "seebeck_coefficient_microvolt_per_K": {"300 K": [592, 395, 207, 65], "600 K": [696, 497, 302, 131], "900 K": [754, 556, 359, 175]}, "seebeck_coefficient_with_scattering_by_density_of_states_microvolt_per_K": {"300 K": [520, 323, 135, 14], "600 K": [626, 428, 234, 80], "900 K": [696, 498, 303, 136]}, "seebeck_coefficient_by_axis_microvolt_per_K": {"best conducting": {"300 K": [584, 387, 197, 55], "600 K": [689, 491, 297, 134], "900 K": [756, 558, 362, 185]}, "second": {"300 K": [630, 433, 247, 91], "600 K": [720, 522, 325, 132], "900 K": [756, 558, 359, 160]}, "third": {"300 K": [595, 398, 219, null], "600 K": [693, 495, 299, null], "900 K": [731, 532, 334, null]}}, "conductivity_over_relaxation_time_1e18_per_ohm_m_s": {"300 K": [0.015, 0.15, 1.4, 7.9], "600 K": [0.0094, 0.093, 0.9, 6.7], "900 K": [0.0072, 0.072, 0.7, 6.0]}, "conductivity_over_relaxation_time_by_axis_1e18_per_ohm_m_s": {"best conducting": {"300 K": [0.035, 0.34, 3.1, 15], "600 K": [0.02, 0.2, 1.9, 13], "900 K": [0.015, 0.15, 1.5, 13]}, "second": {"300 K": [0.0065, 0.065, 0.64, 5.5], "600 K": [0.0053, 0.053, 0.52, 4.5], "900 K": [0.0043, 0.043, 0.42, 3.7]}, "third": {"300 K": [0.0049, 0.048, 0.43, null], "600 K": [0.0031, 0.031, 0.3, null], "900 K": [0.0022, 0.022, 0.22, null]}}, "fermi_level_below_the_valence_band_top_eV": {"300 K": [-0.12, -0.06, 0.01, 0.11], "600 K": [-0.3, -0.18, -0.06, 0.09], "900 K": [-0.51, -0.33, -0.15, 0.05]}, "conductivity_mass_in_electron_masses": {"300 K": [1.8, 1.9, 2.0, 3.6], "600 K": [3.0, 3.0, 3.1, 4.2], "900 K": [3.9, 3.9, 4.0, 4.7]}, "seebeck_mass_in_electron_masses": {"300 K": [2.1, 2.1, 2.2, 2.2], "600 K": [2.4, 2.4, 2.4, 2.5], "900 K": [2.5, 2.5, 2.5, 2.6]}, "highest_power_factor_over_relaxation_time_1e10_W_per_m_K2_s": {"300 K": 6.3, "600 K": 12, "900 K": 18}, "doping_at_that_power_factor_per_cm3": {"300 K": 2e+20, "600 K": 6e+20, "900 K": 1e+21}, "seebeck_coefficient_at_that_power_factor_microvolt_per_K": {"300 K": 162, "600 K": 169, "900 K": 175}, "gap_of_these_bands_eV": 3.01}, "structure": {"cell": {"a": 7.209, "b": 7.233, "c": 12.994, "alpha": 88.56, "beta": 86.54, "gamma": 61.73}, "sites": [["Sn", "2i", -0.0023, 0.3064, 0.3349], ["Sn", "2i", 0.062, 0.7664, 0.3684], ["Sn", "2i", 0.1964, 0.194, 0.8819], ["Sn", "2i", 0.325, 0.6928, 0.1249], ["Sn", "2i", 0.4432, 0.7828, 0.6414], ["P", "2i", 0.0617, 0.8029, 0.8954], ["P", "2i", 0.4768, 0.2385, 0.6223], ["O", "2i", 0.061, 0.7084, 0.212], ["O", "2i", 0.0792, 0.7089, 0.0062], ["O", "2i", 0.1112, 0.6266, 0.8172], ["O", "2i", 0.1154, 0.9093, 0.6494], ["O", "2i", 0.1673, 0.025, 0.1144], ["O", "2i", 0.2232, 0.8839, 0.8808], ["O", "2i", 0.3194, 0.4737, 0.6134], ["O", "2i", 0.3473, 0.7908, 0.3051], ["O", "2i", 0.3582, 0.1197, 0.6655], ["O", "2i", 0.4105, 0.8519, 0.4824]], "relaxed_in": "r²SCAN", "starting_structure": "a calculated one from the Materials Project"}, "ground_state": {"method": "r²SCAN", "program": "dft", "energy_above_hull_meV_per_atom": 0, "magnetic_order": "none"}, "notes_on_the_results": {"notes": ["The bands have a gap of 3.01 eV, against a gap of 3.03 eV without spin–orbit coupling.", "The sums count the calculated bands' states within 1.2 eV of the band edges, with BoltzTraP2's limit on the Fermi function's argument (fd._FD_XMAX) set to 60. For the second set, our script finds the mean squared velocity at each energy in bins of 0.005 meV, on up to eight randomly shifted k-meshes.", "BoltzTraP2 interpolated the bands from 302 k-points that symmetry leaves distinct, and misses further points near the edges by about 3 meV. The crystal's lattice planes lie up to 13.0 Å apart, so each k-point near a band edge was put on a line of 12 across the zone, at right angles to those planes. As a check, the sums were repeated with lines of half as many, and with a Fourier series that is smoother from one line to the next, each time with other random shifts. That changes the given tables of Seebeck coefficients and conductivities by 5% or less, with a coefficient's size taken as at least 86 μV/K and at most 500. Any that it changes by over 5%, or doesn't give, is null, as is an axis's coefficient wherever its conductivity is. So is any mass or power factor that rests on one, or itself changes by over 10%, or whose best doping isn't settled.", "The highest power factor is sought among the dopings of 10¹⁷ to 10²¹ per cm³ that give the coefficient the carriers' own sign, and leave the Fermi level within 0.5 eV of the gap. At 900 K it is still rising at one of those limits."]}, "run_times": {"this_property": ["r²SCAN+SOC single point with band energies, 2 runs (34 atoms, 18 k-points): 53 s (bands at 38 k-points) and 2.4 min (bands at 107 k-points) on 16 vCPUs (AMD EPYC).", "r²SCAN+SOC single point with band energies, 2 runs (34 atoms, 18 k-points): 2.1 min (bands at 97 k-points) and 2.4 min (bands at 98 k-points) on 16 vCPUs (Intel Xeon).", "BoltzTraP2, band interpolation and Boltzmann transport, 3 runs (34 atoms, 12 bands): from 6 s (152 irreducible k-points) to 10 s (302 irreducible k-points) on 4 vCPUs (AMD EPYC), summing to 24 s.", "Together these used 2.1 vCPU-hours."]}}